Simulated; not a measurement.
{"formula": "Tl2TcI2Cl4", "space_group": "C2/m", "property": "band gap", "method": {"name": "HSE06, without phonons or spin–orbit coupling", "program": "dft", "known_error": "In our one test on a magnet of a 4d or 5d metal HSE06's gap was about 2 eV wider than the measured one, and in 44 magnetic insulators of 3d metals it missed by 0.7 eV on average."}, "notes": ["Whether the gap is direct is judged in the zone of the magnetic cell, which is twice as large as the crystal's primitive cell and folds its bands.", "Spin–orbit coupling, which is left out, may change this gap.", "The remaining notes are on the crystal's structure and ground state.", "r²SCAN+rVV10 can choose the wrong magnetic order, or give one to a crystal that really has none."], "structure": {"cell": {"a": 12.797, "b": 7.064, "c": 7.185, "beta": 124.39}, "sites": [["Tl", "4i", 0.2497, 0, 0.7949], ["Tc", "2a", 0, 0, 0], ["I", "4i", 0.2563, 0, 0.3109], ["Cl", "8j", 0.0228, 0.2352, 0.7925]], "relaxed_in": "r²SCAN+rVV10", "starting_structure": "a calculated one from the Alexandria database"}, "values": {"band_gap_eV": 2.11, "gap_type": "indirect", "least_direct_gap_eV": 2.19, "band_gap_with_spin_orbit_eV": null}, "ground_state": {"method": "r²SCAN+rVV10", "program": "dft", "energy_above_hull_meV_per_atom": 6, "band_gap_eV": 1.43, "band_gap_with_spin_orbit_eV": 1.34, "magnetic_order": "antiferromagnetic"}, "notes_on_the_results": {"notes": ["HSE06 with spin–orbit coupling isn't set up here for magnets. The change that the coupling makes in r²SCAN+rVV10 would leave a gap of 2.02 eV, but what it does to this partly filled shell there needn't hold in HSE06."]}, "run_times": {"this_property": ["HSE06 single point with band energies (18 atoms, 18 k-points, bands at 8 k-points, spin-polarised): 57 s on 32 vCPUs (Intel Xeon)."]}}